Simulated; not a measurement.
{"formula": "GaPSe2S2", "space_group": "P222", "property": "spin–orbit splittings at the band edges", "method": {"name": "r²SCAN with spin–orbit coupling", "program": "dft", "known_error": "In our tests on 11 semiconductors with no atom heavier than tellurium, r²SCAN's split-off energies were typically 5% under the measured ones (in Carrier and Wei, arXiv:cond-mat/0403409), while its gaps are usually too narrow, and its spin splittings have had only one test against measurement (Sakano et al., arXiv:1205.3005)."}, "notes": ["The bands, and so the gap, were made self-consistent with spin–orbit coupling, with no atom moved.", "Coordinates of k are in the reciprocal axes of the conventional cell.", "The remaining notes are on the crystal's structure and ground state.", "The gap in r²SCAN+rVV10 is typically 20 to 30% too narrow, by our tests."], "values": {"r²SCAN_gap_without_the_coupling_eV": 1.89, "r²SCAN_gap_with_the_coupling_eV": 1.9, "valence_top_at": "zone-boundary point k = (0.5, 0, 0)", "conduction_bottom_at": "Γ", "valence_spin_splitting_meV": 0, "valence_spin_splitting_coefficient_α_eV_Å": "under 0.05", "conduction_spin_splitting_meV": 0, "conduction_spin_splitting_coefficient_α_eV_Å": 0.08}, "structure": {"cell": {"a": 5.777, "b": 6.03, "c": 9.221}, "sites": [["Ga", "1a", 0, 0, 0], ["Ga", "1f", 0.5, 0, 0.5], ["P", "1b", 0.5, 0, 0], ["P", "1h", 0.5, 0.5, 0.5], ["Se", "4u", 0.2748, 0.2729, 0.3729], ["S", "4u", 0.2764, 0.1969, 0.8806]], "relaxed_in": "r²SCAN+rVV10", "starting_structure": "a calculated one, made by putting other elements into a structure from the Materials Project or the Crystallography Open Database and relaxing it with the learned potential PET-OMat"}, "ground_state": {"method": "r²SCAN+rVV10", "program": "dft", "energy_above_hull_meV_per_atom": 54, "magnetic_order": "none"}, "notes_on_the_results": {"notes": ["Without the coupling, neither edge is a threefold level that lies clear of the other bands, so no split-off energy is given.", "Spins at the valence edge: the band's two branches lie within 1 meV of each other. Near the zone-boundary point k = (0.5, 0, 0) they have no splitting that is linear in k, or one with a coefficient under 0.05 eV Å. The fit gives about 0.015, which is too small to be resolved here.", "Spins at the conduction edge: the band's two branches lie within 1 meV of each other. Near Γ they part by 2αk, with a linear coefficient α of 0.08 eV Å along [1 0 0], 0.06 along [0 1 0], and under 0.05 at right angles to both. The spins point towards the point or away from it, in a radial pattern, one way where k lies along [0 1 0] and the other way where it lies across that. Their component along any one axis makes up at most 58% of their squared length, with each direction of k weighted by its splitting squared. Rashba's pattern makes up 0% of the spins' squared length, with the same weights."]}, "run_times": {"this_property": ["r²SCAN single point, 2 runs (12 atoms): 26 s (120 k-points) and 37 s (36 k-points) on 4 vCPUs.", "r²SCAN single point with band energies, 2 runs (12 atoms, 36 k-points): 20 s (bands at 73 k-points) and 22 s (bands at 27 k-points) on 4 vCPUs (Intel Xeon).", "r²SCAN+SOC single point with band energies (12 atoms, 36 k-points, with a search for the band edges over many further k-points): 46 s on 16 vCPUs (AMD EPYC).", "Together these used 19 vCPU-minutes."]}}